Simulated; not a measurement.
{"formula": "ScIr4Sn6", "space_group": "I-42m", "property": "magnetic moments under pressure", "method": {"name": "r²SCAN, from cells of slightly less and more volume with the shape and atoms relaxed, at 0 K", "program": "dft", "known_error": "In our tests of r²SCAN on three strongly magnetic metals, the net moment's fall with pressure was within 12% of the measured one in two of them, but three times too small in YFe₂, and in 29 crystals whose d ln m/d ln V was 1 or more, another meta-GGA found no magnetic order in half, and typically differed by a factor of two in the rest."}, "notes": ["The values leave out spin–orbit coupling."], "caution": "The crystal's structure or ground state is in some doubt; see the notes after the results.", "structure": {"cell": {"a": 6.935, "c": 9.652}, "sites": [["Sc", "2a", 0, 0, 0], ["Ir", "8i", 0.1905, 0.1905, 0.426], ["Sn", "4c", 0, 0.5, 0], ["Sn", "8i", 0.1567, 0.1567, 0.7078]], "relaxed_in": "r²SCAN", "starting_structure": "a calculated one from the Alexandria database"}, "values": {"log_moment_slope_with_log_volume": null, "hydrostatic_bulk_modulus_GPa": 140}, "ground_state": {"method": "r²SCAN", "program": "dft", "energy_above_hull_meV_per_atom": 87, "magnetic_order": "antiferromagnetic", "kind_of_order_is_decided_in_this_method": false}, "notes_on_the_results": {"notes": ["With 2% less and more volume (steps of 0.02 in ln V), and the shape and atoms relaxed, in the same magnetic order, the pressure changes by +2.94 and −2.66 GPa, which is a bulk modulus of 140 GPa. Each 1% of volume changes a by 0.34% and c by 0.31%.", "The moments are too weak for a slope, at 0.045 μB per atom. From the squeezed cell to the stretched one, the integral of the spin density's size is 0.043, 0.045 and 0.046 μB per atom.", "The remaining notes are on the crystal's structure and ground state.", "The magnetic order is undecided, since the lowest states are too close to rank with confidence. DFT often gives a metal weak moments that the real one lacks, so this one's may not be real."]}, "run_times": {"this_property": ["r²SCAN relaxation in a fixed cell, 5 runs (22 atoms, 245 k-points, spin-polarised): from 81 s to 1.7 min (both of those: 3 steps) on 16 vCPUs, summing to 7.7 min."]}}